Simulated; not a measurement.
{"formula": "CaZn3O4", "space_group": "Cm", "property": "point defect", "of": {"defect": "Ni on Zn's site", "site": ["Zn", "2a", 0.2402, 0, 0.8913]}, "method": {"name": "r²SCAN supercell at one k-point, searched from several starting structures in PBEsol, relaxed in VASP, given its energies by single points in our DFT code, corrected for its size, and set against HSE06's band edges", "program": "VASP 6.6.1 for the supercells' structures, with our DFT code for their energies, our DFT code for the band edges and the permittivity, and pydefect 0.10.1 for the correction", "known_error": "Twenty-nine levels of Ti to Cu, nearly all in tetrahedral semiconductors, were 0.2 eV from measured ones on average, but both in gaps of over 3.5 eV were 0.8 too high; formation energies were 0.5 eV off for Schottky and Frenkel pairs, nearly all in halides, and a like calculation of neutral oxygen vacancies was 0.8 eV off. All those tests but the oxygen vacancies' had VASP's energies for the supercells, and not our DFT code's. The cells weren't relaxed again in our DFT code, which would usually change the energies only slightly. A capture's relaxation and emission peak are more sensitive to that."}, "notes": ["An electron that might trap itself beside it wasn't sought. Only the nearest neighbours are listed, so longer bonds may be left out. HSE06 often makes so wide a gap too narrow, by a few tenths of an eV or, in the widest, by over 2 eV, so levels may lie further from one edge or both than is given, and one just inside the true gap may be missed. The edges' error also passes into the formation energies of charged states, and of those with a shallow or localised carrier.", "The remaining notes are on the crystal's structure and ground state.", "The gap of an oxide of Zn, Cd, In or tetravalent Sn in r²SCAN is often half the real one."], "caution": "Some of these results are doubtful; see the notes after them.", "values": {"host_band_gap_eV": 3.02, "stable_charges": [1, 0], "further_charges_may_be_stable": true, "transition_levels": [{"charges": "+1/0", "above_valence_band_eV": 1.66, "below_conduction_band_eV": 1.36}], "formation_energy_with_fermi_level_at_valence_band_top_eV": {"+2": -0.07, "+1": -0.94, "0": 0.72, "-1": 4.26}, "formation_energy_with_fermi_level_in_mid_gap_eV": 0.57, "growth_for_these_energies": {"favours_the_defect": "most", "chemical_potentials_from_elements_at_0_K_eV": {"Ni": 0.0, "Zn": -0.94}, "in_equilibrium_with": ["the phases into which the crystal would decompose, in its place", "solid ZnO from the Materials Project", "solid NiO from the Materials Project"]}, "unpaired_electrons": {"+1": 3, "0": 2}, "capture_of_a_carrier": {"charge_before": 0, "captures": "hole", "zero_phonon_line_eV": 1.66, "relaxation_energy_eV": 0.69, "mean_phonon_energy_meV": 54, "huang_rhys_factor": 12.8, "classical_barrier_to_nonradiative_capture_eV": 0.34, "emission_peak_if_radiative_eV": 0.97, "emission_width_at_300_K_eV": 0.51}}, "structure": {"cell": {"a": 12.103, "b": 3.374, "c": 5.784, "beta": 117.89}, "sites": [["Ca", "2a", 0, 0, 0], ["Zn", "2a", 0.2402, 0, 0.8913], ["Zn", "2a", 0.5006, 0, 0.4877], ["Zn", "2a", 0.7557, 0, 0.4133], ["O", "2a", 0.0552, 0, 0.6887], ["O", "2a", 0.3087, 0, 0.2922], ["O", "2a", 0.5742, 0, 0.2545], ["O", "2a", 0.7935, 0, 0.7895]], "relaxed_in": "r²SCAN", "starting_structure": "a calculated one from the Alexandria database"}, "ground_state": {"method": "r²SCAN", "program": "our DFT code", "energy_above_hull_meV_per_atom": 100, "magnetic_order": "none"}, "notes_on_the_results": {"notes": ["Charges from +4 to −2 were calculated, in a supercell of 72 atoms whose images lie 10.1 Å apart. There, at one mean-value k-point, away from Γ, VASP relaxed 40 defect structures with PBEsol, and then, with r²SCAN, the best at each charge that the defect held. A relaxation stops, often at its first step in the second functional, once it is predicted to gain under 4 meV more in the first or 8 meV in the second, and that gain is counted. One that runs out of steps may have up to 50 meV left. The size correction (after Kumagai and Oba) uses a static permittivity of 8.8 to 9.5 by axis. Of three sites it is on the one that is lowest at a charge of 0, by 0.03 and 0.09 eV in PBEsol. Its other charges were started only there, and on another site its levels may differ.", "Aligned by the mean electrostatic potential, HSE06's valence-band top lies 0.85 eV below r²SCAN's, and its conduction-band bottom 0.36 eV above r²SCAN's, whose gap is 1.81 eV with the supercell's settings. Unless it is said below, a deep level stays put while those edges move, so its depth changes by that edge's shift.", "The formation energies and levels are from single points in our DFT code with r²SCAN, at the same k-point, on the structures that VASP relaxed: the perfect cell's and the defect's at charges of +4, +3, +2, +1, 0, −1 and −2. The elements' energies are our DFT code's too, as the chemical potentials are. The structures, the spins, the orbitals that decide which states count and the relaxation that follows a capture are VASP's. So are r²SCAN's own gap and band edges above, and the energy by which the perfect crystal traps a carrier, which therefore compares only roughly with the energies here.", "At a charge of 0, with two unpaired electrons and 86% of the atoms' spin on one Ni, it has 4 O at 1.97 to 2.06 Å, where Zn had 4 O at 1.98 to 2.07 Å. At a charge of +1, with three unpaired electrons and 67% of the atoms' spin on one Ni, it has 4 O at 1.87 to 1.93 Å, where Zn had 4 O at 1.98 to 2.07 Å.", "These energies put the crystal 100 meV per atom above its competing phases of other formulas, so it is taken as level with them, which narrows the chemical potentials' range or fixes them.", "At a charge of 0 the defect can capture a hole from the valence-band top, which frees 1.66 eV. The atoms then move, by 1.5 amu^½ Å in mass-weighted distance, and give 0.69 eV to phonons, so the emission peaks at 0.97 eV. Of that relaxation, 0.26 eV is the correction for the cell's size, mostly for the ions' polarisation beyond it. The motion and its forces are only those within the cell. By the forces that set off that motion, the phonons' mean energy is 54 meV, and so the Huang–Rhys factor is 13. That makes the band 0.45 eV wide at half its height in the cold, and 0.51 eV at 300 K. The two states' parabolas cross 0.34 eV up, which is the classical barrier to capture without light. Any error in HSE06's gap passes into these energies. Stiff modes rule the phonons' mean energy, so the Huang–Rhys factor is a lower bound. This isn't the light of a transition within Ni's own d or f shells, which wasn't calculated. The hole is taken from its band's edge, though by this method it first traps itself in this crystal, by 0.20 eV, which would lower the zero-phonon line by as much. In our tests in GaN, this method's emission peaks were 0.15 to 0.9 eV too low.", "Where Ni has a partly filled d or f shell, its levels are less sure, since r²SCAN misplaces such a shell. At a charge of +2 a state with two unpaired electrons lay lowest in PBEsol, but had some of its charge in a band. So the one that was kept, with no unpaired electrons, may be an excited state, and that charge more stable than it seems.", "With the Fermi level at the valence-band top, the formation energy is 2.79 eV at a charge of +4, 0.73 eV at +3 and 8.64 eV at −2. By these runs those charges are never stable, and in a larger cell the defect may not keep them.", "O₂ is taken as no richer than at 1000 K and 1 bar, and all else is at 0 K. With the Fermi level less than 0.94 eV above the valence-band top its energy is below zero, so it would form until it had pushed the Fermi level back. No growth is in equilibrium with so unstable a crystal. Its own atoms' chemical potentials are on average 0.10 eV higher than those that are used, and one element's may be many times that, which would shift the formation energies, but not the levels.", "The remaining notes are on the crystal's structure and ground state.", "Learned potentials relaxed some other structures of this formula and put them higher, and DFT didn't calculate them, so one may still be lower."]}, "run_times": {"this_property": ["Our DFT code, r²SCAN single point (8 atoms, 96 k-points): 8 s on 4 vCPUs (AMD EPYC).", "Our DFT code, HSE06 single point with band energies (8 atoms, 108 k-points, bands at 1 k-point): 39 s on 16 vCPUs (AMD EPYC).", "Our DFT code, r²SCAN single point with band energies (8 atoms, 225 k-points, bands at 4 k-points): 11 s on 4 vCPUs (AMD EPYC).", "Our DFT code, r²SCAN DFPT Γ-point phonons, permittivity and Born charges with their ground state (8 atoms, 135 k-points, further k-points of its own for the field's response): 37 s on 16 vCPUs (AMD EPYC).", "pydefect, finite-size charge corrections, 45 runs: 2 to 3 s each on 4 vCPUs (Intel Xeon), summing to 92 s.", "Our DFT code, r²SCAN single point, 8 runs (72 atoms, 1 k-point): from 27 s (charged cell) to 81 s (spin-polarised) on 4 vCPUs (Intel Xeon), summing to 6.6 min.", "Its runs, timed or not, include those on the perfect crystal, and any on an element, but not those behind its hull of competing phases."]}}